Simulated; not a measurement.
{"reaction": "TeH(OMe) → Te + MeOH", "what": "Reductive elimination of H–OMe from hydrido(methoxo)tellurium, in the gas", "ligands": {"OMe": "methoxo"}, "about": "Each species is calculated as one uncharged molecule in vacuum, in its lowest form found, whatever its form in a real solid, liquid or vapour. Molecules are chosen to fill series, and some have never been made.", "series": ["Reductive elimination of H–OMe from MH(OMe), in the gas", "Reductive elimination of H–X from TeHX, in the gas"], "method": {"program": "The DFT code, in Gaussian basis sets, with all electrons and scalar relativity (X2C).", "structures": "Shapes, conformers and spins were searched with the learned potential OrbMol-v2. The lowest few of each spin were then relaxed in PBE0-D3(BJ), which also gave the harmonic vibrations. That used x2c-TZVPPall on C and H, and the energies' basis on other atoms.", "energies": "Single points on those structures, each with a search for lower electronic states, in x2c-TZVPPall (quadruple zeta from K on) with added diffuse functions, and with no counterpoise correction. Open shells are unrestricted, and so is a singlet where that lowers it. Each species has the spin that is lowest in ωB97M-V, which is the main method. ωB97M(2) is a double hybrid.", "CCSD(T)": "On restricted Hartree–Fock orbitals, in x2c-TZVPPall, plus MP2's change on going to x2c-QZVPPall with added diffuse functions. Hf to Hg instead have cc-pwCVTZ-PP and cc-pwCVQZ-PP, with core potentials. The valence is correlated, with any shells just under it, and the rest is frozen. It isn't extrapolated to a complete basis.", "thermal_terms": "An ideal gas at 1 bar, of rigid rotors with PBE0-D3(BJ)'s unscaled harmonic vibrations. The entropy of modes under about 100 cm⁻¹ is damped by Grimme's formula. Only one conformer counts, so entropies and free energies of floppy molecules are rough. All the methods share these terms, and the spin–orbit shift.", "charges_and_bond_orders": "Intrinsic charges and spin populations come from the DFT code's own form of intrinsic atomic orbitals, and bond orders are Wiberg–Mayer indices in similar orbitals.", "spin_orbit_coupling": "Only degenerate radicals' first-order lowering is counted, from their PBE0 orbitals, or for a free atom from the DFT code's built-in PBE atom."}, "check_against_measurements": "This reaction counts as unchecked, as the check had too few cases like it. On 16 measured enthalpies of reductive elimination (of H2, CH4, SiH4 or a halogen, mostly from groups 13 and 14), ωB97M-V is off by a mean of 11 kJ/mol (3.7%), and passes the marks that were set beforehand.", "check_of_the_search": "Of 139 random reactions that were searched again, with 2.5 times the effort and other random starts, 0 of 263 species and 2 of 32 saddles came out over 4 kJ/mol lower. The largest fall in a barrier was 41 kJ/mol (13%). The reaction enthalpies moved by a mean of 0.1 kJ/mol (0.04%). That leaves out 1 whose repeat hadn't ended.", "doubts": ["Te has a degenerate ground state, whose spin–orbit lowering (about 27 kJ/mol to first order) is treated only roughly, and may be missed in part or wholly. Every method shares that error."], "products_less_reactants": {"enthalpy_at_298_K_kJ_per_mol": {"ωB97M-V": 37.0, "PBE0-D3(BJ)": 44.5, "r²SCAN-D4": 47.3, "ωB97M(2)": 46.7, "CCSD(T)": 39.2}, "agreement": "The 5 values agree on its sign. They span 10 kJ/mol, or 28% of ωB97M-V's.", "its_parts_kJ_per_mol": {"ωB97M-V electronic energy": 52.3, "spin–orbit shift": -26.6, "PBE0-D3(BJ) zero-point energy": 9.1, "heating to 298 K": 2.3}, "PBE0-D3(BJ)_entropy_at_298_K_J_per_mol_K": 111, "ωB97M-V_Gibbs_energy_at_1_bar_kJ_per_mol": {"298 K": 4, "500 K": -18, "700 K": -40}, "D3(BJ)_dispersion's_part_of_PBE0's_value_kJ_per_mol": 6.3}, "barrier": {"path": "One step, in the reactant's spin, in which a hydrogen moves from the centre to the ligand, which leaves. No other mechanism was searched, and one may be faster. No saddle in the product's spin was searched, nor the crossing to it, so the real rate may be higher or lower by powers of ten.", "search": "It's the lowest found in 24 tries with the learned potential OrbMol-v2, refined in PBE0-D3(BJ). It was followed downhill to both sides in PBE0-D3(BJ) too.", "check_against_measurements": "This reaction counts as unchecked, as the check had too few cases like it. A check on 9 measured activation energies (of β-hydride elimination from alkyls of B, Al and Ga, and of the decay of SiH4, Si2H6 and GeH4) missed its marks, as only 5 gave a saddle in PBE0. With ωB97M-V added for such saddles, 9 of the same cases give one, and ωB97M-V is off by a mean of 10 kJ/mol (6.3%), and most on Si2H6, whose saddle lies under its products. Its changes between like molecules are 83% off, and too few are clear for a verdict.", "notes": ["The saddle is a singlet, and leads to products of that spin or to their complex. Reaching the triplet product needs a change of spin, and a saddle in that spin may lie lower."], "from_the_separate_reactants_to_the_saddle_without_tunnelling": {"enthalpy_at_298_K_kJ_per_mol": {"ωB97M-V": 163.1, "PBE0-D3(BJ)": 155.2, "r²SCAN-D4": 147.9, "ωB97M(2)": 158.6, "CCSD(T)": 154.7}, "agreement": "The 5 values agree on its sign. They span 15 kJ/mol, or 9% of ωB97M-V's.", "its_parts_kJ_per_mol": {"ωB97M-V electronic energy": 172.6, "spin–orbit shift": -4.3, "PBE0-D3(BJ) zero-point energy": -3.9, "heating to 298 K": -1.2}, "PBE0-D3(BJ)_entropy_at_298_K_J_per_mol_K": -7, "ωB97M-V_Gibbs_energy_at_1_bar_kJ_per_mol": {"298 K": 165, "500 K": 167, "700 K": 169}, "D3(BJ)_dispersion's_part_of_PBE0's_value_kJ_per_mol": -0.2}, "saddle_in_PBE0-D3(BJ)": {"imaginary_wavenumber_cm⁻¹": 1481, "breaking": [{"bond": "Te–H", "length_Å": 1.754, "order": 0.67}, {"bond": "Te–O", "length_Å": 2.14, "order": 0.8}], "forming": [{"bond": "O–H", "length_Å": 1.393, "order": 0.27}], "moving_hydrogen's_intrinsic_charge_e": 0.21, "centre's_intrinsic_charge_e": 0.09, "atoms_Å": "Te 0.000 0.000 0.000; H 0.705 0.933 1.308; C 1.689 2.482 -0.153; O 0.502 2.027 0.470; H 1.928 3.454 0.285; H 1.532 2.588 -1.230; H 2.523 1.794 0.012"}}, "rates": {"method": "Transition-state theory for this one path, with no tunnelling or recrossing. It's capped where the step or its reverse would outrun the collisions of hard spheres 5 Å across. No saddle in the product's spin was searched, nor the crossing to it, so the real rate may be higher or lower by powers of ten. It's the forward rate alone, in the high-pressure limit, so a small molecule at a reactor's pressure can be far slower, and a surface far faster. The rates aren't checked against measurements, and an error of 10 kJ/mol changes one 8-fold at 300 °C. The methods share their entropies, whose error can be tenfold too, and isn't in the spread.", "200 °C": {"log10_of_the_rate_per_s": {"ωB97M-V": -5.4, "PBE0-D3(BJ)": -4.5, "r²SCAN-D4": -3.7, "ωB97M(2)": -4.9, "CCSD(T)": -4.5}, "spread_across_methods_in_powers_of_ten": 1.7, "in_ωB97M-V": {"set_by": "the saddle", "ΔH_kJ_per_mol": 162, "log10_of_the_prefactor_of_exp(−ΔH/RT)_per_s": 12.5}}, "300 °C": {"log10_of_the_rate_per_s": {"ωB97M-V": -2.2, "PBE0-D3(BJ)": -1.5, "r²SCAN-D4": -0.8, "ωB97M(2)": -1.8, "CCSD(T)": -1.4}, "spread_across_methods_in_powers_of_ten": 1.4, "in_ωB97M-V": {"set_by": "the saddle", "ΔH_kJ_per_mol": 162, "log10_of_the_prefactor_of_exp(−ΔH/RT)_per_s": 12.5}}, "400 °C": {"log10_of_the_rate_per_s": {"ωB97M-V": 0.1, "PBE0-D3(BJ)": 0.7, "r²SCAN-D4": 1.2, "ωB97M(2)": 0.4, "CCSD(T)": 0.7}, "spread_across_methods_in_powers_of_ten": 1.2, "in_ωB97M-V": {"set_by": "the saddle", "ΔH_kJ_per_mol": 161, "log10_of_the_prefactor_of_exp(−ΔH/RT)_per_s": 12.5}}}, "species": [{"species": "TeH(OMe)", "name": "hydrido(methoxo)tellurium", "formula": "CH4OTe", "spin": "singlet", "starts_relaxed": {"by the learned potential": 32, "by DFT, until clearly higher": 3}, "in_PBE0-D3(BJ)": {"bonds_to_the_centre": [{"ligand": "H", "count": 1, "distances_Å": {"Te–H": 1.669}, "bond_order": 0.96, "relaxed_force_constant_N_per_m": 258, "ligand's_intrinsic_charge_e": -0.04}, {"ligand": "OMe", "count": 1, "distances_Å": {"Te–O": 1.957}, "bond_order": 0.82, "relaxed_force_constant_N_per_m": 317, "ligand's_intrinsic_charge_e": -0.41}], "angles_degrees": {"H–Te–O": [95]}, "centre's_charge_e": {"intrinsic": 0.45, "Bader": 0.79}, "dipole_moment_D": 1.19, "highest_filled_level_eV": -6.37, "orbital_gap_eV": 4.61, "zero_point_energy_kJ_per_mol": 126.1, "entropy_at_298_K_J_per_mol_K": 310, "strongest_harmonic_infrared_bands_[cm⁻¹,km/mol]": [[571, 41], [1083, 123], [2099, 65], [3010, 58], [3077, 33]], "atoms_Å": "Te 0.000 0.000 0.000; H -0.579 1.565 -0.036; C 1.414 0.520 -2.459; O 0.276 -0.131 -1.933; H 1.335 1.609 -2.368; H 1.460 0.260 -3.519; H 2.338 0.195 -1.972"}}, {"species": "Te", "name": "tellurium atom", "formula": "Te", "spin": "triplet", "⟨S²⟩_in_ωB97M-V": 2.003, "spins_tried": ["singlet", "triplet"], "electronic_energies_of_other_low_spins_over_this_one_kJ_per_mol": {"broken-symmetry singlet (a mixture of spins, with ⟨S²⟩ = 1.01 in ωB97M-V)": {"ωB97M-V": 29.7, "PBE0-D3(BJ)": 32.4, "r²SCAN-D4": 31.2, "ωB97M(2)": 35.5}}, "in_PBE0-D3(BJ)": {"centre's_intrinsic_spin_population": 2.0, "dipole_moment_D": 0.0, "highest_filled_level_eV": -6.29, "orbital_gap_eV": 2.26, "zero_point_energy_kJ_per_mol": 0.0, "entropy_at_298_K_J_per_mol_K": 183, "atoms_Å": "Te 0.000 0.000 0.000"}}, {"species": "MeOH", "name": "methanol", "formula": "CH4O", "smiles": "CO", "spin": "singlet"}], "run_times": ["search over shapes, conformers and spins, with the learned potential OrbMol-v2, 2 runs (6 to 7 atoms): 13 to 28 s each on 4 vCPUs (AMD EPYC).", "PBE0-D3(BJ) relaxations and vibrations, in the DFT code, 3 runs (1 to 7 atoms): 16 to 140 s each on 4 vCPUs (AMD EPYC).", "single points in four functionals, with PBE0's charges and bond orders, in the DFT code, 5 runs (1 to 7 atoms): 12 to 83 s each on 4 vCPUs (AMD EPYC).", "PBE0 single points without and with spin–orbit coupling, in the DFT code, 4 runs (1 to 7 atoms): 7 to 15 s each on 4 vCPUs (AMD EPYC).", "CCSD(T) in a triple-zeta basis, and MP2 in a quadruple-zeta one, in the DFT code, 2 runs (7 atoms): 23 to 24 s each on 8 vCPUs (AMD EPYC).", "CCSD(T) in a triple-zeta basis, and MP2 in a quadruple-zeta one, in the DFT code, 2 runs (1 to 6 atoms): 5 to 10 s each on 4 vCPUs (AMD EPYC).", "search for the saddle point, with the learned potential OrbMol-v2 (7 atoms): 70 s on 4 vCPUs (AMD EPYC).", "PBE0-D3(BJ) saddle search and vibrations, in the DFT code (7 atoms): 174 s on 4 vCPUs (AMD EPYC)."]}